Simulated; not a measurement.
{"material": "amorphous Al₀.₈Lu₀.₂O₁.₅ on Si", "family": "amorphous insulators on silicon, germanium and other cubic channels", "design": {"channel": "Si", "host": "Al", "guest": "Lu", "share": 0.2, "nitrogen": 0}, "what": "one periodic stack of amorphous Al₀.₈Lu₀.₂O₁.₅ and Si(001), with two interfaces", "formula": "Al40Lu10O91Si88", "method": "A stack is periodic, with two abrupt interfaces on Si(001), and has no native oxide, interlayer, hydrogen or fixed charge. The insulator has just enough extra anions to take the electrons of the faces' cut bonds. The insulator was melted and quenched between the faces by the learned potential PET-MAD, with every mass set to 25 u, under restraints that keep the channel whole, its back bonds free of anions, the anions apart and the film unpolarised. Then r²SCAN relaxed it for up to about eight steps at one k-point, with the channel's inner planes held, and lined up the two sides by the potentials at their atoms. The insulator's edges are medians over 6 cells of the glass alone, which PET-MAD quenched and r²SCAN relaxed. They are from PBE0 with 1/ε∞ of exact exchange, in one snapshot of PET-MAD's zero-point and 300 K vibrations. The channel's edges are HSE06's at r²SCAN's lattice, with the valence edge raised as spin–orbit coupling raises r²SCAN's. The code is our DFT code, but for the channel's lattice and spin–orbit shift and the glass's ε∞, which are VASP's.", "check_against_measurements": {"summary": "This method failed its check, against internal photoemission from one group on 12 channels and photoemission from seven groups on silicon. Between channels, a change in the insulator's conduction edge over the channel's valence edge was 0.68 eV off (root mean square), where 0.5 was allowed and predicting no change gives 0.70. A change of insulator was 0.69 eV off for electrons, against 0.64, and 0.87 for holes, against 0.92. Without silica, both were about twice as far off as predicting no change. Against internal photoemission, the conduction edges of insulators other than silica lay 0.5 eV too low on silicon, on average, and 0.5 eV too high on germanium. Barriers for holes were 0.7 eV too high on average, and Al₂O₃'s and HfO₂'s on silicon 0.9 to 2.3 eV too high. Nine of the alloy channels weren't compared, SiGe among them. The channel's gap, which the barrier for electrons subtracts, is unchecked, as are the density, the permittivity and the bonds.", "properties": {}}, "caveats": ["The potential feels no long-range field, and it sets where the ions near the interface end up, and so the interface's dipole. Melting eight pairs again in r²SCAN moved their mean barriers by up to 0.7 eV, and the standard errors leave that out.", "A stack has a gap if r²SCAN gives it over 0.3 eV at its one k-point. The others are averaged in, and the mean is unsound if they are the majority.", "By our own rule, a cell is partly crystallised if its cations' strongest Bragg peak is over half a perfect crystal's. Glassy ones have 0.15 to 0.4 of it, and some lie between.", "The hybrid's gaps of these glasses can miss those of real films by about 2 eV either way. Silica's is 9.9 eV against a measured 8.9 (Afanas'ev and Stesmans, 2000)."], "why_null": "On silicon, melts by this potential put the conduction edges of Al₂O₃, AlN and ZrO₂ 0.9 to 1.7 eV below those from internal photoemission, so such melts' barriers are left null where the cations are mostly Al or mostly Zr.", "against_photoemission": "This very pair wasn't compared. In the check's Al₂O₃ on Si, the insulator's conduction edge over the channel's valence edge is 1.37 eV below the median of 4 series of measurements (whose values span 0.6 eV), and the barrier for holes is 1.87 eV above the median of 6 series of measurements (whose values span 1.0 eV). This design may miss by another amount.", "this_stack": {"electron_barrier_ev": null, "hole_barrier_ev": null, "r2scan_gap_at_one_k_point_ev": 1.243}, "mean_of_all_stacks": {"electron_barrier_ev": null, "hole_barrier_ev": null, "percent_with_a_gap": 80.0}, "partly_crystallised": false, "strongest_bragg_peak_of_the_cations": 0.186, "mean_atom_of_the_channel_faces": {"bonds_to_insulator_anions": 2.0, "bonds_to_insulator_cations": 0.0, "bonds_along_the_face": 0.0, "share_with_under_four_bonds": 0.0}, "largest_force_left_ev_angstrom": 0.227, "quench_ps": 13.8, "structure_from_learned_potential": {"lattice_angstrom": [[10.88, 0.0, 0.0], [0.0, 10.88, 0.0], [0.0, 0.0, 30.552]], "sites_fractional": [["Si", 0.0349, 0.0295, 0.4459], ["Si", 0.2413, 0.2331, 0.442], ["Si", 0.9834, 0.4692, 0.4546], ["Si", 0.2813, 0.7613, 0.4403], ["Si", 0.4683, 0.9819, 0.4478], ["Si", 0.7755, 0.2647, 0.4507], ["Si", 0.5266, 0.5381, 0.4466], ["Si", 0.7298, 0.7476, 0.4454], ["Si", 0.1252, 0.3787, 0.4032], ["Si", 0.3747, 0.1205, 0.3986], ["Si", 0.1276, 0.8733, 0.4027], ["Si", 0.3902, 0.629, 0.3959], ["Si", 0.6298, 0.3772, 0.4069], ["Si", 0.8812, 0.129, 0.403], ["Si", 0.6194, 0.8826, 0.4016], ["Si", 0.8787, 0.624, 0.408], ["Si", 0.0027, 0.2535, 0.3567], ["Si", 0.2483, 0.9975, 0.3553], ["Si", 0.999, 0.747, 0.3591], ["Si", 0.2515, 0.5022, 0.3572], ["Si", 0.5047, 0.253, 0.3586], ["Si", 0.7519, 0.0038, 0.3582], ["Si", 0.5072, 0.7581, 0.3534], ["Si", 0.753, 0.5014, 0.3594], ["Si", 0.125, 0.125, 0.3116], ["Si", 0.375, 0.375, 0.3116], ["Si", 0.125, 0.625, 0.3116], ["Si", 0.375, 0.875, 0.3116], ["Si", 0.625, 0.125, 0.3116], ["Si", 0.875, 0.375, 0.3116], ["Si", 0.625, 0.625, 0.3116], ["Si", 0.875, 0.875, 0.3116], ["Si", 0.0, 0.0, 0.2671], ["Si", 0.25, 0.25, 0.2671], ["Si", 0.0, 0.5, 0.2671], ["Si", 0.25, 0.75, 0.2671], ["Si", 0.5, 0.0, 0.2671], ["Si", 0.75, 0.25, 0.2671], ["Si", 0.5, 0.5, 0.2671], ["Si", 0.75, 0.75, 0.2671], ["Si", 0.125, 0.375, 0.2226], ["Si", 0.375, 0.125, 0.2226], ["Si", 0.125, 0.875, 0.2226], ["Si", 0.375, 0.625, 0.2226], ["Si", 0.625, 0.375, 0.2226], ["Si", 0.875, 0.125, 0.2226], ["Si", 0.625, 0.875, 0.2226], ["Si", 0.875, 0.625, 0.2226], ["Si", 0.0, 0.25, 0.1781], ["Si", 0.25, 0.0, 0.1781], ["Si", 0.0, 0.75, 0.1781], ["Si", 0.25, 0.5, 0.1781], ["Si", 0.5, 0.25, 0.1781], ["Si", 0.75, 0.0, 0.1781], ["Si", 0.5, 0.75, 0.1781], ["Si", 0.75, 0.5, 0.1781], ["Si", 0.125, 0.125, 0.1335], ["Si", 0.375, 0.375, 0.1335], ["Si", 0.125, 0.625, 0.1335], ["Si", 0.375, 0.875, 0.1335], ["Si", 0.625, 0.125, 0.1335], ["Si", 0.875, 0.375, 0.1335], ["Si", 0.625, 0.625, 0.1335], ["Si", 0.875, 0.875, 0.1335], ["Si", 0.9988, 0.0004, 0.091], ["Si", 0.2485, 0.2547, 0.0883], ["Si", 0.9984, 0.5037, 0.0877], ["Si", 0.2445, 0.7535, 0.0886], ["Si", 0.495, 0.0072, 0.0881], ["Si", 0.7468, 0.2533, 0.0876], ["Si", 0.5037, 0.4959, 0.0902], ["Si", 0.747, 0.7541, 0.0895], ["Si", 0.1288, 0.3851, 0.043], ["Si", 0.3702, 0.131, 0.0416], ["Si", 0.1118, 0.8747, 0.044], ["Si", 0.3782, 0.625, 0.0499], ["Si", 0.6178, 0.3717, 0.0403], ["Si", 0.8824, 0.1312, 0.0473], ["Si", 0.6271, 0.8884, 0.0456], ["Si", 0.8734, 0.633, 0.044], ["Si", 0.0241, 0.2356, 0.0022], ["Si", 0.2179, 0.0201, 0.003], ["Si", 0.9624, 0.7808, 0.9953], ["Si", 0.2723, 0.4997, 0.0007], ["Si", 0.4635, 0.2773, 0.9926], ["Si", 0.7692, 0.0017, 0.0028], ["Si", 0.5149, 0.7403, 0.0081], ["Si", 0.7267, 0.5267, 0.0031], ["O", 0.9591, 0.1948, 0.8715], ["O", 0.08, 0.9449, 0.8869], ["Lu", 0.8058, 0.0852, 0.6061], ["O", 0.2902, 0.8247, 0.7948], ["Al", 0.2814, 0.0908, 0.6016], ["O", 0.5911, 0.8002, 0.6226], ["O", 0.0704, 0.7043, 0.8405], ["Al", 0.1061, 0.6509, 0.5173], ["O", 0.6109, 0.8967, 0.8143], ["O", 0.1665, 0.0005, 0.5774], ["O", 0.4252, 0.5787, 0.9106], ["O", 0.8472, 0.9569, 0.862], ["Al", 0.4987, 0.6748, 0.6059], ["O", 0.0757, 0.6794, 0.6451], ["O", 0.5317, 0.3025, 0.643], ["Al", 0.6089, 0.9067, 0.7578], ["Al", 0.9653, 0.7014, 0.7882], ["O", 0.0443, 0.5019, 0.503], ["Lu", 0.3487, 0.2582, 0.8835], ["O", 0.1857, 0.8598, 0.6941], ["Lu", 0.4575, 0.0375, 0.8299], ["Al", 0.8258, 0.0636, 0.7144], ["Al", 0.2333, 0.9467, 0.9056], ["O", 0.2713, 0.3164, 0.7273], ["O", 0.1867, 0.1057, 0.7448], ["Al", 0.1907, 0.1942, 0.6947], ["Al", 0.6291, 0.341, 0.846], ["O", 0.4515, 0.5154, 0.4914], ["Al", 0.9701, 0.5162, 0.7319], ["Al", 0.6012, 0.1438, 0.5242], ["O", 0.5957, 0.2863, 0.7316], ["Al", 0.6957, 0.6188, 0.8231], ["Lu", 0.9665, 0.8204, 0.6845], ["O", 0.2403, 0.6629, 0.48], ["O", 0.5487, 0.6579, 0.8434], ["O", 0.2918, 0.2449, 0.5788], ["O", 0.0593, 0.8314, 0.7654], ["O", 0.7147, 0.0872, 0.9648], ["O", 0.7679, 0.8359, 0.4858], ["Lu", 0.6123, 0.6409, 0.9176], ["Al", 0.2132, 0.7894, 0.7464], ["Al", 0.7987, 0.4189, 0.9041], ["O", 0.1012, 0.3248, 0.7982], ["Al", 0.6007, 0.3556, 0.5935], ["Al", 0.2227, 0.7231, 0.666], ["Al", 0.9813, 0.0416, 0.8588], ["O", 0.0028, 0.5395, 0.7865], ["O", 0.8988, 0.9484, 0.5668], ["O", 0.5442, 0.5185, 0.6108], ["O", 0.9674, 0.1794, 0.5713], ["Al", 0.3741, 0.3234, 0.5326], ["O", 0.0548, 0.24, 0.6734], ["Al", 0.0447, 0.5187, 0.6428], ["Al", 0.635, 0.1494, 0.9216], ["O", 0.7084, 0.2827, 0.8957], ["Al", 0.9101, 0.3058, 0.6755], ["O", 0.7935, 0.1387, 0.7638], ["O", 0.3284, 0.4665, 0.5561], ["O", 0.9175, 0.6706, 0.7271], ["O", 0.2784, 0.7904, 0.8913], ["O", 0.1784, 0.3432, 0.8913], ["O", 0.6351, 0.0499, 0.5709], ["O", 0.534, 0.0552, 0.7542], ["O", 0.3487, 0.729, 0.6303], ["Al", 0.2559, 0.3967, 0.6015], ["Al", 0.2316, 0.738, 0.8387], ["O", 0.7546, 0.5006, 0.9507], ["O", 0.735, 0.9312, 0.7238], ["O", 0.4978, 0.2256, 0.9429], ["O", 0.2418, 0.6478, 0.7186], ["O", 0.2154, 0.6971, 0.5567], ["Al", 0.6663, 0.8696, 0.6728], ["O", 0.1368, 0.1341, 0.459], ["Al", 0.2255, 0.2393, 0.7784], ["O", 0.8136, 0.899, 0.6488], ["O", 0.7245, 0.7822, 0.8976], ["O", 0.3194, 0.4447, 0.6515], ["Al", 0.7004, 0.4144, 0.7413], ["O", 0.506, 0.0538, 0.4918], ["Al", 0.0286, 0.3025, 0.9056], ["O", 0.9679, 0.2948, 0.9577], ["O", 0.3281, 0.0586, 0.8832], ["O", 0.2314, 0.6002, 0.9643], ["Al", 0.2691, 0.4795, 0.7075], ["Al", 0.333, 0.6924, 0.9344], ["Al", 0.6923, 0.9135, 0.865], ["O", 0.8657, 0.3884, 0.7263], ["O", 0.4599, 0.769, 0.9593], ["O", 0.2839, 0.5822, 0.834], ["O", 0.7247, 0.1925, 0.4929], ["O", 0.658, 0.5598, 0.7707], ["O", 0.6343, 0.6375, 0.46], ["Al", 0.432, 0.5508, 0.8543], ["Al", 0.8942, 0.8633, 0.518], ["O", 0.434, 0.5244, 0.7146], ["Lu", 0.9297, 0.364, 0.5676], ["O", 0.7494, 0.3058, 0.5845], ["O", 0.0116, 0.0715, 0.8038], ["O", 0.9064, 0.4326, 0.6378], ["O", 0.863, 0.8936, 0.9853], ["Al", 0.3525, 0.6064, 0.5252], ["O", 0.7298, 0.3436, 0.7984], ["O", 0.8792, 0.365, 0.4711], ["O", 0.5773, 0.0096, 0.6577], ["O", 0.8307, 0.7091, 0.8205], ["O", 0.3883, 0.9605, 0.5901], ["O", 0.9907, 0.7261, 0.9479], ["O", 0.9967, 0.9868, 0.4961], ["O", 0.5789, 0.19, 0.8273], ["O", 0.3133, 0.2845, 0.4837], ["O", 0.9728, 0.004, 0.7124], ["O", 0.8111, 0.1741, 0.6714], ["Al", 0.6402, 0.1866, 0.7744], ["O", 0.9481, 0.4323, 0.8831], ["O", 0.5265, 0.2823, 0.5463], ["O", 0.3621, 0.3867, 0.9811], ["O", 0.5941, 0.0252, 0.8877], ["O", 0.1051, 0.4447, 0.5966], ["O", 0.5737, 0.7775, 0.7189], ["O", 0.2592, 0.9418, 0.9612], ["O", 0.9797, 0.7356, 0.5186], ["Al", 0.0663, 0.9993, 0.758], ["Lu", 0.9301, 0.7857, 0.8864], ["Al", 0.5689, 0.6143, 0.7262], ["O", 0.3022, 0.1309, 0.6585], ["O", 0.1261, 0.1323, 0.9856], ["Al", 0.0287, 0.0398, 0.5528], ["Al", 0.545, 0.953, 0.604], ["Lu", 0.9172, 0.2539, 0.8029], ["O", 0.3333, 0.2006, 0.8163], ["Lu", 0.109, 0.4854, 0.8414], ["O", 0.6465, 0.5042, 0.6919], ["O", 0.3711, 0.8693, 0.4619], ["O", 0.6226, 0.6371, 0.9922], ["O", 0.0947, 0.4793, 0.6969], ["Al", 0.3129, 0.8116, 0.5785], ["O", 0.7071, 0.5016, 0.8657], ["Al", 0.5009, 0.4524, 0.6654], ["O", 0.4765, 0.3963, 0.8537], ["O", 0.4431, 0.7205, 0.554], ["Lu", 0.4901, 0.1602, 0.6894]]}, "structure_after_r2scan": {"lattice_angstrom": [[10.88, 0.0, 0.0], [0.0, 10.88, 0.0], [0.0, 0.0, 30.552]], "sites_fractional": [["Si", 0.0359, 0.0319, 0.4449], ["Si", 0.2413, 0.2312, 0.4395], ["Si", 0.9791, 0.4682, 0.4518], ["Si", 0.284, 0.7605, 0.4379], ["Si", 0.4691, 0.9797, 0.4462], ["Si", 0.7761, 0.2607, 0.4484], ["Si", 0.5255, 0.5329, 0.4436], ["Si", 0.724, 0.7421, 0.4455], ["Si", 0.1236, 0.3775, 0.4024], ["Si", 0.3743, 0.1175, 0.3974], ["Si", 0.1263, 0.8719, 0.4031], ["Si", 0.3897, 0.6264, 0.3941], ["Si", 0.6292, 0.3727, 0.4057], ["Si", 0.8825, 0.1271, 0.4014], ["Si", 0.6205, 0.881, 0.4014], ["Si", 0.8748, 0.6227, 0.4079], ["Si", 0.0025, 0.253, 0.3557], ["Si", 0.2464, 0.995, 0.3549], ["Si", 0.9976, 0.7461, 0.3591], ["Si", 0.2496, 0.5003, 0.3563], ["Si", 0.503, 0.2507, 0.3576], ["Si", 0.7516, 0.0024, 0.3574], ["Si", 0.5076, 0.7579, 0.3529], ["Si", 0.7518, 0.5006, 0.3587], ["Si", 0.125, 0.125, 0.3116], ["Si", 0.375, 0.375, 0.3116], ["Si", 0.125, 0.625, 0.3116], ["Si", 0.375, 0.875, 0.3116], ["Si", 0.625, 0.125, 0.3116], ["Si", 0.875, 0.375, 0.3116], ["Si", 0.625, 0.625, 0.3116], ["Si", 0.875, 0.875, 0.3116], ["Si", 0.0, 0.0, 0.2671], ["Si", 0.25, 0.25, 0.2671], ["Si", 0.0, 0.5, 0.2671], ["Si", 0.25, 0.75, 0.2671], ["Si", 0.5, 0.0, 0.2671], ["Si", 0.75, 0.25, 0.2671], ["Si", 0.5, 0.5, 0.2671], ["Si", 0.75, 0.75, 0.2671], ["Si", 0.125, 0.375, 0.2226], ["Si", 0.375, 0.125, 0.2226], ["Si", 0.125, 0.875, 0.2226], ["Si", 0.375, 0.625, 0.2226], ["Si", 0.625, 0.375, 0.2226], ["Si", 0.875, 0.125, 0.2226], ["Si", 0.625, 0.875, 0.2226], ["Si", 0.875, 0.625, 0.2226], ["Si", 0.0, 0.25, 0.1781], ["Si", 0.25, 0.0, 0.1781], ["Si", 0.0, 0.75, 0.1781], ["Si", 0.25, 0.5, 0.1781], ["Si", 0.5, 0.25, 0.1781], ["Si", 0.75, 0.0, 0.1781], ["Si", 0.5, 0.75, 0.1781], ["Si", 0.75, 0.5, 0.1781], ["Si", 0.125, 0.125, 0.1335], ["Si", 0.375, 0.375, 0.1335], ["Si", 0.125, 0.625, 0.1335], ["Si", 0.375, 0.875, 0.1335], ["Si", 0.625, 0.125, 0.1335], ["Si", 0.875, 0.375, 0.1335], ["Si", 0.625, 0.625, 0.1335], ["Si", 0.875, 0.875, 0.1335], ["Si", 0.0002, 0.998, 0.0905], ["Si", 0.2497, 0.2518, 0.0879], ["Si", 0.9998, 0.5014, 0.0876], ["Si", 0.2466, 0.7507, 0.0885], ["Si", 0.4966, 0.0039, 0.0877], ["Si", 0.748, 0.2507, 0.0876], ["Si", 0.5055, 0.4933, 0.0897], ["Si", 0.748, 0.7512, 0.0888], ["Si", 0.1262, 0.379, 0.0424], ["Si", 0.3688, 0.1239, 0.0409], ["Si", 0.1123, 0.8687, 0.0436], ["Si", 0.3778, 0.6199, 0.0492], ["Si", 0.6182, 0.3651, 0.0392], ["Si", 0.8797, 0.1262, 0.0468], ["Si", 0.6247, 0.8815, 0.0442], ["Si", 0.874, 0.6275, 0.0429], ["Si", 0.0211, 0.2288, 0.0013], ["Si", 0.2159, 0.0135, 0.002], ["Si", 0.9636, 0.7747, 0.9951], ["Si", 0.2732, 0.4899, 0.0009], ["Si", 0.4632, 0.2674, 0.9922], ["Si", 0.7693, 0.9934, 0.0024], ["Si", 0.5154, 0.7303, 0.0062], ["Si", 0.7283, 0.5185, 0.002], ["O", 0.9614, 0.1758, 0.8694], ["O", 0.0823, 0.9266, 0.8838], ["Lu", 0.8114, 0.044, 0.6062], ["O", 0.2905, 0.8047, 0.7925], ["Al", 0.286, 0.0784, 0.5997], ["O", 0.5872, 0.7892, 0.619], ["O", 0.0714, 0.6838, 0.8393], ["Al", 0.1042, 0.6519, 0.51], ["O", 0.6125, 0.8817, 0.8116], ["O", 0.1761, 0.9677, 0.5761], ["O", 0.4268, 0.5615, 0.9085], ["O", 0.8488, 0.9395, 0.8597], ["Al", 0.4869, 0.6703, 0.6022], ["O", 0.0743, 0.6585, 0.6424], ["O", 0.536, 0.293, 0.639], ["Al", 0.6086, 0.89, 0.7549], ["Al", 0.9657, 0.6816, 0.786], ["O", 0.0386, 0.5043, 0.5001], ["Lu", 0.348, 0.241, 0.8809], ["O", 0.1803, 0.8402, 0.6923], ["Lu", 0.4588, 0.0218, 0.8271], ["Al", 0.8262, 0.0452, 0.7128], ["Al", 0.2346, 0.93, 0.9039], ["O", 0.2737, 0.2981, 0.7243], ["O", 0.1878, 0.0862, 0.7425], ["Al", 0.1958, 0.1737, 0.6922], ["Al", 0.6297, 0.3247, 0.8439], ["O", 0.4502, 0.5028, 0.4898], ["Al", 0.9725, 0.4971, 0.7288], ["Al", 0.6024, 0.1411, 0.5223], ["O", 0.6001, 0.2706, 0.7283], ["Al", 0.6958, 0.6014, 0.8209], ["Lu", 0.9657, 0.7971, 0.6822], ["O", 0.2453, 0.6562, 0.4764], ["O", 0.549, 0.6409, 0.8409], ["O", 0.2833, 0.2266, 0.579], ["O", 0.0597, 0.8109, 0.7639], ["O", 0.7148, 0.0753, 0.9633], ["O", 0.7585, 0.824, 0.4881], ["Lu", 0.6136, 0.6256, 0.9158], ["Al", 0.2131, 0.7685, 0.7442], ["Al", 0.7978, 0.4026, 0.903], ["O", 0.1033, 0.3054, 0.7958], ["Al", 0.5994, 0.3552, 0.5898], ["Al", 0.2199, 0.7059, 0.6632], ["Al", 0.9831, 0.0232, 0.8558], ["O", 0.0096, 0.5221, 0.783], ["O", 0.9144, 0.9145, 0.5651], ["O", 0.5368, 0.5146, 0.6079], ["O", 0.9675, 0.152, 0.574], ["Al", 0.4021, 0.36, 0.5172], ["O", 0.0569, 0.2167, 0.673], ["Al", 0.0488, 0.4967, 0.6394], ["Al", 0.6323, 0.1344, 0.9205], ["O", 0.7057, 0.2671, 0.8943], ["Al", 0.9129, 0.2832, 0.6734], ["O", 0.7945, 0.1218, 0.7615], ["O", 0.3266, 0.4636, 0.553], ["O", 0.9161, 0.6503, 0.7251], ["O", 0.2796, 0.7737, 0.8897], ["O", 0.1779, 0.3249, 0.8893], ["O", 0.6421, 0.0437, 0.5682], ["O", 0.5352, 0.0397, 0.751], ["O", 0.3393, 0.7257, 0.6259], ["Al", 0.2589, 0.3772, 0.5962], ["Al", 0.2325, 0.7204, 0.8371], ["O", 0.7554, 0.4888, 0.9493], ["O", 0.7331, 0.9141, 0.7202], ["O", 0.4956, 0.2125, 0.9422], ["O", 0.2426, 0.6291, 0.7154], ["O", 0.2039, 0.6963, 0.5525], ["Al", 0.664, 0.8505, 0.6697], ["O", 0.1386, 0.134, 0.4591], ["Al", 0.2277, 0.2209, 0.7753], ["O", 0.8133, 0.8713, 0.6452], ["O", 0.7251, 0.7662, 0.8949], ["O", 0.319, 0.4311, 0.6474], ["Al", 0.7024, 0.3992, 0.738], ["O", 0.5076, 0.0508, 0.4902], ["Al", 0.0275, 0.285, 0.9037], ["O", 0.965, 0.2842, 0.9559], ["O", 0.329, 0.041, 0.8806], ["O", 0.2323, 0.586, 0.9629], ["Al", 0.2706, 0.4602, 0.7037], ["Al", 0.3346, 0.6745, 0.9324], ["Al", 0.6936, 0.8985, 0.8627], ["O", 0.8672, 0.3699, 0.7234], ["O", 0.4601, 0.7544, 0.957], ["O", 0.2846, 0.5643, 0.8325], ["O", 0.7261, 0.1876, 0.4906], ["O", 0.6584, 0.5423, 0.7682], ["O", 0.6268, 0.6335, 0.4605], ["Al", 0.4332, 0.5337, 0.8522], ["Al", 0.8973, 0.8583, 0.5116], ["O", 0.4344, 0.5065, 0.7118], ["Lu", 0.9336, 0.3417, 0.5655], ["O", 0.749, 0.325, 0.5771], ["O", 0.0106, 0.0527, 0.8006], ["O", 0.9129, 0.4078, 0.6358], ["O", 0.8649, 0.8874, 0.9847], ["Al", 0.3426, 0.6074, 0.524], ["O", 0.7307, 0.3273, 0.796], ["O", 0.8793, 0.3612, 0.469], ["O", 0.588, 0.9971, 0.6533], ["O", 0.8321, 0.6888, 0.8184], ["O", 0.3943, 0.9554, 0.5868], ["O", 0.9933, 0.7205, 0.9474], ["O", 0.9884, 0.9951, 0.4949], ["O", 0.5799, 0.1746, 0.8245], ["O", 0.3166, 0.285, 0.48], ["O", 0.9711, 0.9811, 0.7101], ["O", 0.8144, 0.1512, 0.6682], ["Al", 0.6422, 0.1727, 0.7718], ["O", 0.9462, 0.4129, 0.8798], ["O", 0.5272, 0.2835, 0.542], ["O", 0.3629, 0.3777, 0.9813], ["O", 0.5949, 0.0105, 0.8856], ["O", 0.1071, 0.4281, 0.5923], ["O", 0.572, 0.7606, 0.7161], ["O", 0.2561, 0.9364, 0.9596], ["O", 0.9968, 0.7504, 0.4941], ["Al", 0.0674, 0.9794, 0.7551], ["Lu", 0.9321, 0.7688, 0.8847], ["Al", 0.5686, 0.597, 0.7239], ["O", 0.3088, 0.1087, 0.6575], ["O", 0.1228, 0.1251, 0.9848], ["Al", 0.0356, 0.0181, 0.5525], ["Al", 0.5485, 0.9432, 0.5998], ["Lu", 0.9186, 0.2368, 0.801], ["O", 0.3346, 0.1833, 0.8137], ["Lu", 0.1096, 0.467, 0.8392], ["O", 0.6472, 0.4901, 0.689], ["O", 0.3724, 0.8666, 0.4605], ["O", 0.6249, 0.6289, 0.9905], ["O", 0.097, 0.4597, 0.6939], ["Al", 0.2962, 0.8177, 0.5754], ["O", 0.7068, 0.4846, 0.8639], ["Al", 0.4999, 0.441, 0.6618], ["O", 0.4764, 0.379, 0.8512], ["O", 0.4328, 0.72, 0.5505], ["Lu", 0.4967, 0.1461, 0.6855]]}, "definitions": "The barrier for holes is the channel's valence edge less the insulator's, and that for electrons is the insulator's conduction edge less the channel's. By our own rule, the glass's valence edge passes over one filled level for every 20 anions, which in oxides usually puts it 0.2 to 0.7 eV under the highest, and with nitrogen can put it further. Its conduction edge passes over up to as many empty levels that are spread over fewer than ten atoms.", "run_times": ["r²SCAN and HSE06 on the channel's crystal in our DFT code (8 atoms): 26 s on 16 vCPUs (Intel Xeon).", "melt, quench and vibrations of the glass with PET-MAD, 6 runs (115 atoms): 2,633 to 2,758 s each on 4 vCPUs (AMD EPYC).", "r²SCAN relaxation of the glass in our DFT code, 6 runs (115 atoms): 88 to 269 s each on 16 vCPUs (AMD EPYC).", "levels of the glass in our DFT code, once with HSE06 and twice with dielectric-dependent PBE0, 6 runs (115 atoms): 212 to 676 s each on 16 vCPUs (AMD EPYC, Intel Xeon).", "melt and quench of the insulator on the channel with PET-MAD, 10 runs (229 atoms): 524 to 1,152 s each on 16 vCPUs (AMD EPYC, Intel Xeon).", "r²SCAN relaxation of the stack in our DFT code, 10 runs (229 atoms): 95 to 261 s each on 16 vCPUs (AMD EPYC, Intel Xeon)."]}